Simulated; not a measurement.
{"formula": "KNa2NpO5", "space_group": "Immm", "property": "relaxed structure and formation energy", "method": {"name": "r²SCAN", "program": "dft", "known_error": "On compounds of Pa to Cm in our tests, with or without rVV10, it missed over 50 measured formation enthalpies by 0.07 to 0.08 eV per atom and 147 volumes by 2.2% on average."}, "notes": ["A learned potential took the relaxation's first steps, and DFT finished it. No distortion of lower symmetry was looked for, except any that an order of spins or orbitals brings, so the crystal may be unstable against one.", "The values with spin–orbit coupling rest on a further run, with no atom moved. All the others leave it out. With Pa to Cm we haven't tested the coupling's effect on the formation energy against measurement, and it can differ much between functionals and between programs.", "The hull is built from a list of measured and predicted phases of these elements, in the same method. Most of those were relaxed by a learned potential and then loosely by DFT, which in a few left the potential's cell as it was.", "In our tests the cohesive energies of Th to Cm missed by up to 1 eV per atom.", "A label such as O1 counts that element's sites, in the structure's order.", "The formation energy is relative to bcc K, bcc Na, α-Np and O₂ molecules.", "Our list of phases has no other structure of this formula, so none was compared.", "Neptunium has no stable isotope, so this crystal is radioactive.", "Where empty 5f levels set the gap, that in r²SCAN can be far narrower than a hybrid functional's, and we haven't tested it against measurement.", "With spin–orbit coupling a gap in r²SCAN is usually too narrow, so it needn't be nearer the real one than the gap without."], "values": {"formation_energy_eV_per_atom": -2.38, "energy_above_hull_meV_per_atom": 39, "cohesive_energy_eV_per_atom": 4.78, "band_gap_eV": 1.37, "gap_is_direct": false, "least_direct_gap_eV": 1.4, "density_g_per_cm3": 4.78, "volume_Å3_per_atom": 15.54, "magnetic_order": "none", "formation_energy_with_spin_orbit_eV_per_atom": -2.422, "band_gap_with_spin_orbit_eV": 1.0, "least_direct_gap_with_spin_orbit_eV": 1.07, "dimensions_of_bonding": 3, "is_polar": false, "nearest_neighbours_Å": {"Np–O": 1.93, "Na–O": 2.29, "K–O": 2.97}, "neighbours": {"K": "10 O (2 at 2.97 and 8 at 3.04 Å)", "Na": "7 O (2 at 2.29, 1 at 2.43 and 4 at 2.75 Å)", "Np": "6 O (4 at 1.93 and 2 at 2.17 Å) [NpO₆ octahedron, uneven bonds]", "O1": "2 Np at 2.17 Å (180° apart), 2 Na at 2.43 Å and 2 K at 2.97 Å", "O2": "1 Np at 1.93 Å, 3 Na (1 at 2.29 and 2 at 2.75 Å) and 2 K at 3.04 Å"}, "shortest_distances_of_other_pairs_Å": {"Na–Np": 3.26, "K–Np": 3.68, "K–Na": 3.7, "Na–Na": 3.72}, "lowest_mixture_of_other_formulas": [{"formula": "Na5NpO6", "space_group": "C2/m", "share_of_atoms": 0.5, "formation_energy_eV_per_atom": -2.271, "structure_is_from": "the Materials Project"}, {"formula": "K4NaNp3O12", "space_group": "Im-3m", "share_of_atoms": 0.278, "formation_energy_eV_per_atom": -2.713, "structure_is_from": "Alexandria"}, {"formula": "K2NpO4", "space_group": "I4/mmm", "share_of_atoms": 0.194, "formation_energy_eV_per_atom": -2.722, "structure_is_from": "the Materials Project"}, {"formula": "O2", "space_group": "C2/m", "share_of_atoms": 0.028, "formation_energy_eV_per_atom": -0.028, "structure_is_from": "the Materials Project"}], "energy_above_that_mixture_meV_per_atom": 39}, "structure": {"cell": {"a": 4.331, "b": 5.94, "c": 10.871}, "sites": [["K", "2a", 0, 0, 0], ["Na", "4j", 0.5, 0, 0.2763], ["Np", "2c", 0.5, 0.5, 0], ["O", "2d", 0.5, 0, 0.5], ["O", "8l", 0, 0.2266, 0.3723]], "relaxed_in": "r²SCAN", "before_relaxation": {"source": "a calculated one from the Alexandria database", "space_group": "Immm", "cell": {"a": 4.349, "b": 6.037, "c": 11.063}, "sites": [["K", "2a", 0, 0, 0], ["Na", "4j", 0.5, 0, 0.2751], ["Np", "2c", 0.5, 0.5, 0], ["O", "2d", 0.5, 0, 0.5], ["O", "8l", 0, 0.2256, 0.3731]]}}, "notes_on_the_results": {"notes": ["Through its 7 O, Na shares faces with 2 Np, edges with 6 Na, and corners with 1 Na and 2 Np. Through its 6 O, Np shares faces with 4 Na, and corners with 4 Na and 2 Np (Np–O–Np 180°). That count leaves out K.", "No moments survive from a start with parallel spins.", "The band gap is indirect, from a point near k = (0, 0.56, 0) to the zone-boundary point k = (0.5, 0, 0.5). The least direct gap lies at a point near k = (0, 0.55, 0). Here k is in the reciprocal axes of the conventional cell."]}, "run_times": {"relaxation_and_ground_state": ["The learned potential PET-OMat, first guess at the structure, which DFT may not use (9 atoms): 7 s on 4 vCPUs (Intel Xeon).", "r²SCAN single point, 3 runs (9 atoms): from 8 s (48 k-points) to 22 s (72 k-points, spin-polarised) on 4 vCPUs (Intel Xeon), summing to 49 s.", "r²SCAN single point (9 atoms, 72 k-points, spin-polarised): 10 s on 16 vCPUs (AMD EPYC).", "r²SCAN relaxation (9 atoms, 72 k-points, 6 steps): 47 s on 4 vCPUs (Intel Xeon).", "r²SCAN single point with band energies, 2 runs (9 atoms, 72 k-points): 11 s (bands at 27 k-points) and 14 s (bands at 97 k-points) on 4 vCPUs (Intel Xeon).", "r²SCAN+SOC single point with band energies (9 atoms, 48 k-points, bands at 11 k-points): 22 s on 4 vCPUs (AMD EPYC).", "r²SCAN+SOC single point with band energies (9 atoms, 48 k-points, with a search for the band edges over many further k-points): 83 s on 16 vCPUs (Intel Xeon).", "Together these used 35 vCPU-minutes."]}}